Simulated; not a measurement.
{"formula": "MoSeS", "space_group": "R3m", "property": "Bader charges", "method": {"name": "r²SCAN+rVV10, with Bader's analysis of the density", "program": "our DFT code", "known_error": "In our tests on over 100 crystals, our DFT code's and VASP's mean charges of an element differed by 0.01 e in the median, and by about 0.3 e at most, in perchlorates, where our DFT code's match a calculation with all the electrons."}, "notes": ["A Bader charge is not an oxidation state: in a salt it's usually smaller, and in an alloy it also counts how the atoms share the space.", "Our own script averages the atoms' charges, and gives any maximum of the density on a bond between two like atoms of a non-metal or metalloid to those atoms."], "caution": "The crystal's structure or ground state is in some doubt; see the notes after the results.", "structure": {"cell": {"a": 3.24, "c": 19.014}, "sites": [["Mo", "3a", 0, 0, 0], ["Se", "3a", 0, 0, 0.4223], ["S", "3a", 0, 0, 0.2534]], "relaxed_in": "r²SCAN+rVV10", "starting_structure": "a calculated one from the Open Quantum Materials Database"}, "values": {"mean_charges_e": {"Mo": 1.19, "Se": -0.49, "S": -0.7}, "mean_basin_volumes_Å3": {"Mo": 13.1, "Se": 23.1, "S": 21.4}}, "ground_state": {"method": "r²SCAN+rVV10", "program": "our DFT code", "energy_above_hull_meV_per_atom": 7, "magnetic_order": "none"}, "notes_on_the_results": {"notes": ["The remaining notes are on the crystal's structure and ground state.", "At its size, the gap in r²SCAN+rVV10 is typically 20 to 40% too narrow, by our tests, and can be under half the real one."]}, "run_times": {"this_property": ["Our DFT code, r²SCAN+rVV10 single point with Bader charges (3 atoms, 722 k-points): 11 s on 4 vCPUs (Intel Xeon)."]}}